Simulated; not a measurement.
{"formula": "Sr5As4", "space_group": "Cmce", "property": "surface energy and band edges", "of": {"face": "(0 0 1)", "termination": "2 Sr, with As at 0.43 Å beneath it as cut"}, "method": {"name": "r²SCAN+rVV10 on a slab, with HSE06 for the band edges that are marked so", "program": "dft", "known_error": "In our tests on ten faces, ionisation energies were on average 0.4 eV off in HSE06 and 0.8 in r²SCAN, and up to 1.1 and 1.7 too low (MgO), and seven faces' affinities 0.3 and 0.4 eV off on average, and up to 0.9 and 1.2; the surface energy is untested."}, "notes": ["The cut breaks 15.3 Sr–As (3.17 to 3.49 Å) bonds per nm², for the two new faces together.", "The slab is bare and stoichiometric. A learned potential (PET-OMat) chose its cut and starting positions, from which r²SCAN+rVV10 relaxed it, with its middle held. A reconstruction may have been missed."], "caution": "The crystal's structure or ground state is in some doubt; see the notes after the results.", "structure": {"cell": {"a": 16.074, "b": 8.116, "c": 8.156}, "sites": [["Sr", "4a", 0, 0, 0], ["Sr", "16g", 0.1468, 0.1683, 0.3367], ["As", "8d", 0.1968, 0, 0], ["As", "8f", 0, 0.1105, 0.6103]], "relaxed_in": "r²SCAN+rVV10", "starting_structure": "a calculated one from the Open Quantum Materials Database", "slab": {"atoms": 54, "thickness_A": 24.5, "surface_cell": {"a": 8.12, "b": 9.0, "gamma": 116.8}}}, "values": {"surface_energy_J_per_m2": 0.68, "ionisation_energy_eV": 2.43, "electron_affinity_eV": 1.76, "ionisation_energy_hse06_eV": 2.54, "electron_affinity_hse06_eV": 1.49, "gap_at_face_eV": 0.67, "tensile_surface_stress_averaged_over_directions_N_per_m": 0.1, "outer_atoms_move_out_from_slab_middle_A": {"Sr": -0.22}}, "ground_state": {"method": "r²SCAN+rVV10", "program": "dft", "energy_above_hull_meV_per_atom": 0, "magnetic_order": "none"}, "notes_on_the_results": {"notes": ["The remaining notes are on the crystal's structure and ground state.", "At its size, the gap in r²SCAN+rVV10 is typically 20 to 40% too narrow, by our tests, and can be under half the real one."]}, "run_times": {"this_property": ["The learned potential PET-OMat, first guess at the structure, which DFT may not use (18 atoms): 8 s on 4 vCPUs (AMD EPYC).", "The learned potential PET-OMat, screening and relaxations of candidate slabs, 3 runs (at most 128 atoms): from 36 s (1 face) to 6.9 min (13 faces) on 16 vCPUs, summing to 9.0 min.", "r²SCAN+rVV10 relaxation in a fixed cell, 6 runs (cell with vacuum): from 25 s (36 atoms, 9 k-points, 4 steps) to 5.0 min (108 atoms, 6 k-points, 7 steps) on 16 vCPUs, summing to 10 min.", "r²SCAN+rVV10 single point, 10 runs: from 9 s (18 atoms, 80 k-points) to 3.5 min (108 atoms, 8 k-points, cell with vacuum) on 16 vCPUs, summing to 9.0 min.", "r²SCAN+rVV10 single point, 2 runs (36 atoms, 4 k-points, cell with vacuum): 49 to 56 s each on 4 vCPUs (Intel Xeon).", "r²SCAN+rVV10 single point with band energies, 3 runs (cell with vacuum): from 63 s (54 atoms, 16 k-points, bands at 16 k-points) to 8.2 min (108 atoms, 8 k-points, bands at 14 k-points) on 16 vCPUs, summing to 12 min.", "r²SCAN+rVV10 single point with band energies (18 atoms, 36 k-points, bands at 1 k-point): 25 s on 4 vCPUs (Intel Xeon).", "HSE06 single point with band energies (18 atoms, 36 k-points, bands at 3 k-points): 58 s on 32 vCPUs (Intel Xeon).", "HSE06 single point, 3 runs (cell with vacuum): from 39 s (36 atoms, 4 k-points) to 2.7 min (72 atoms, 2 k-points) on 16 vCPUs, summing to 4.6 min.", "Together these used 13 vCPU-hours.", "These runs were for 3 cuts of its faces together."]}}